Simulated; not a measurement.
{"formula": "LaAu3In4", "space_group": "P4/mmm", "property": "phonon-limited electrical resistivity", "method": {"name": "Harmonic phonons and their coupling to the electrons by linear response in r²SCAN, without spin–orbit coupling, and then the Boltzmann equation, whose result our own script scales to the converged plasma energy", "program": "dft", "known_error": "In our tests it gave 0.35 to 1.6 times the measured resistivities of 37 compounds, and typically 0.85 times."}, "notes": ["The mesh of phonons stands for a supercell 13 Å wide. The electrons' smearing of 0.4 eV, with which the phonons were calculated, can hide a weak charge-density wave. For the sums over the Fermi surface, the phonons and their coupling were interpolated onto a much denser mesh.", "The resistivity that is given without an axis is the inverse of the conductivity's mean over directions, the mean free path is a mean too, and the plasma energy a root mean square.", "Spin–orbit coupling is left out, which may matter with Au.", "In our tests on 20 superconductors, λ in r²SCAN was typically 1.5 times the value inferred from experiment."], "caution": "Some of these results are doubtful; see the notes after them.", "values": {"resistivity_300K_microohm_cm": 21, "resistivity_by_axis_300K_microohm_cm": {"a": 17, "c": 45}, "resistivity_rise_300K_percent_per_K": 0.34, "resistivity_77K_microohm_cm": 4.8, "resistivity_of_8nm_wire_along_best_of_three_axes_300K_microohm_cm": 29, "current_weighted_mean_free_path_300K_nm": 7.1, "drude_lifetime_300K_fs": 7.7, "electronic_thermal_conductivity_by_wiedemann_franz_300K_W_per_m_K": 34, "plasma_energy_eV": 5.4, "plasma_energy_by_axis_eV": {"a": 6.1, "c": 3.8}, "root_mean_square_fermi_speed_1e6_m_per_s": 0.79, "states_of_both_spins_at_fermi_level_per_eV_per_atom": 0.43, "electron_phonon_coupling_lambda": 0.57, "transport_electron_phonon_coupling": 0.54, "phonon_energy_below_which_half_of_the_transport_coupling_lies_meV": 7.2, "phonon_energy_below_which_half_of_the_resistivity_at_77K_lies_meV": 6.8}, "structure": {"cell": {"a": 4.527, "c": 9.305}, "sites": [["La", "1a", 0, 0, 0], ["Au", "1b", 0, 0, 0.5], ["Au", "2h", 0.5, 0.5, 0.1437], ["In", "4i", 0, 0.5, 0.3191]], "relaxed_in": "r²SCAN", "starting_structure": "a calculated one from the Alexandria database"}, "ground_state": {"method": "r²SCAN", "program": "dft", "energy_above_hull_meV_per_atom": 2, "magnetic_order": "none"}, "notes_on_the_results": {"notes": ["In μΩ cm, the resistivity is 1207 times the transport coupling, λ_tr, over the square of the plasma energy in eV, times 0.99 for how fully 300 K excites the phonons, and times 0.98 for the rest: the current favours the states that scatter least, and the bands change within kT of the Fermi level. The rise with temperature and the value at 77 K are by Ziman's formula, which at 77 K lay 10 to 80% above the full Boltzmann equation in our tests.", "The wire is a square one along a, the best of three directions at right angles, whose walls scatter every electron diffusely. Wires in other directions may differ: in our two tests on cubic metals, they gave up to 7% more in NiAl, and about twice as much in ReO₃.", "The mean free path isn't scaled to the converged plasma energy, and its convergence with the mesh for the Fermi surface wasn't checked. With an eighth of the points on the mesh for the Fermi surface, the resistivity comes out within 1%, and the wire's differs by under 1%. The full mesh's density of states is within 3% of the converged one. The phonons' own mesh wasn't refined. At q = (0, 0, 0.5), q = (0.5, 0, 0.5) and q = (0.5, 0.5, 0.5) in the reciprocal axes of the cell that is given, where a distortion would double the primitive cell, the phonons are merely interpolated, so an instability there could be missed."]}, "run_times": {"this_property": ["r²SCAN single point, 2 runs (8 atoms): 14 s (75 k-points) and 26 s (486 k-points) on 4 vCPUs (Intel Xeon).", "r²SCAN relaxation (8 atoms, 192 k-points, 5 steps): 41 s on 4 vCPUs (Intel Xeon).", "r²SCAN relaxation (8 atoms, 486 k-points, 5 steps): 14 s on 16 vCPUs (Intel Xeon).", "r²SCAN DFPT electron–phonon coupling with its ground state, Boltzmann resistivity and Eliashberg equations (8 atoms, 216 k-points, 8-point q-mesh, 4,096-point fine k- and q-mesh): 30 min on 60 vCPUs (Intel Xeon).", "Together these used 30 vCPU-hours."]}}